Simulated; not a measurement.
{"material": "TiN(001) on MoN-ended MoN(11−20) (δ-MoN structure)", "family": "metal films on conducting carbides and nitrides", "design": {"metal": "TiN(001)", "substrate": "MoN(11-20):MoN"}, "interface": "TiN(001) on MoN-ended MoN(11−20) (δ-MoN structure)", "metal_structure": "rock salt", "model": "A clean film on a clean face, at 0 K. It is strained to a common cell with at least six of its atoms to a layer, and never to a smaller one or a multiple of that, even where the two lattices match, so it usually meets the face at many different sites. The work of adhesion is the work to part them, or twice the metal's surface energy if that is less. The contact angle follows from it by the Young–Dupré equation.", "method": "r²SCAN+rVV10 with PAW at 450 eV, in the DFT code. The learned potential PET-MAD searched for the face's reconstruction and the film's placing, and DFT relaxed the lowest that it found, with the ceramic's lower half held and the film's outer layers rigid. There is no dipole correction. The metal's surface energy is for the film's own strain, by r²SCAN+rVV10, with its own PAW datasets and a smooth cutoff centred on 510 eV. The crystal was strained in the plane as the film is, and its planes' spacing was relaxed. A slab of eight such planes, with one cell in the plane and so no room to reconstruct, was relaxed, and counted from that crystal. With no strain that method gives 1.77 J/m², against 1.78 at 450 eV in the DFT code. Each material's crystal, the ceramic's surface energy and an insulator's band edges were calculated once beforehand, and aren't among this design's timed runs. The crystals and edges are from the DFT code, and a surface energy whose method isn't given above is from the DFT code.", "check_against_measurements": {"summary": "The work of adhesion was compared with published wetting, mostly read at second hand (Samsonov 1980, Xiao 1996, Nicholas 1998, Frage 2002, and others). Nearly all is of liquid drops, whose works were divided by 0.78, the median ratio of the liquids' measured tensions to the calculated surface energies. Only six pairs on these crystals were scored, too few for a verdict. Changes between Ag, Cu, Co and Ni on TiN were 0.89 J/m² off, against 1.68 for predicting none. The one change of substrate was 2.7 J/m² off, against a single doubtful angle for Co on ZrN, so the least change is supported only for a change of metal. On TiN and TiC, Ag, Cu, Co and Sn came out 0.5 to 1.2 J/m² too high. Pairs that reacted in the laboratory or were disputed were left out, though some are allowed here, such as Co on TiC. The angle was not scored, and the height is unchecked. Those six are all on the rock salt structure. Two that were found later, Cu on Mo₂C and Ag on Ti₂SnC, were missed by 0.1 and 0.2 J/m². The second was calculated to wet fully, so its value is just twice silver's surface energy. The other structures are unchecked, as are films of Sb, Bi and compounds.", "properties": {"work of adhesion": {"bar": "missed, with an error in a change of 1.30 J/m² where at most 0.45 was allowed, on 4 independent changes where 8 were needed", "least_change_taken_as_resolved": "1.5 J/m²"}}}, "warnings": ["This face's ending names its highest atoms, or an ionic crystal's highest cation, which needn't make up its whole outer plane.", "The film is perfectly ordered, and none of its elements is let gather at a face. Its contact angle is only formal."], "caution": "Some of these results are doubtful; see the notes after them.", "work_of_adhesion_J_per_m2": 2.88, "work_to_part_J_per_m2": 3.21, "work_to_part_before_sides_relax_J_per_m2": 5.26, "work_to_part_by_PET_MAD_J_per_m2": 2.27, "given_back_as_sides_relax_J_per_m2": {"film": 1.36, "ceramic": 0.69}, "contact_angle_degrees": 0, "metal_surface_energy_J_per_m2": 1.44, "ceramic_surface_energy_mean_of_both_faces_J_per_m2": 2.89, "first_layer_above_highest_ceramic_atom_angstrom": 2.0, "first_layer_to_nearest_ceramic_atom": {"N–Mo": {"least_angstrom": 2.19, "mean_angstrom": 2.74, "film_atoms": 14, "film_atoms_near_the_least": 7, "near_means_within_angstrom": 0.35}, "N–N": {"least_angstrom": 2.69, "mean_angstrom": 2.84, "film_atoms": 14, "film_atoms_near_the_least": 14, "near_means_within_angstrom": 0.35}, "Ti–Mo": {"least_angstrom": 2.59, "mean_angstrom": 2.83, "film_atoms": 14, "film_atoms_near_the_least": 11, "near_means_within_angstrom": 0.35}, "Ti–N": {"least_angstrom": 1.91, "mean_angstrom": 2.42, "film_atoms": 14, "film_atoms_near_the_least": 8, "near_means_within_angstrom": 0.35}}, "in_the_top_angstrom_of_a_cell_of_the_bare_face": "4 N and 4 Mo", "area_angstrom2": 111.6, "film_principal_strains": [-0.052, -0.0578], "angle_as_laid_between_film_shortest_in_plane_bond_and_face_shortest_repeat_degrees": 45.2, "k_mesh": [5, 2, 1], "crystals": ["MoN is indexed in P63mc, with a = 5.723 Å, c = 5.630 Å, as DFT relaxed it. It started from the Crystallography Open Database's entry 1532798, which PET-MAD relaxed first."], "structure_relaxed_by_PET_MAD": {"cell_angstrom": [[0.0, 5.63, 0.0], [-19.827, 0.0, 0.0], [0.0, 0.0, 28.016]], "elements": ["Mo", "Mo", "Mo", "Mo", "N", "N", "N", "N", "N", "N", "N", "N", "Mo", "Mo", "Mo", "Mo", "Mo", "Mo", "N", "N", "N", "N", "N", "N", "Mo", "Mo", "Mo", "Mo", "N", "N", "Mo", "Mo", "Mo", "Mo", "Mo", "Mo", "N", "N", "N", "N", "N", "N", "N", "N", "Mo", "Mo", "Mo", "Mo", "N", "N", "N", "N", "N", "N", "Mo", "Mo", "Mo", "Mo", "Mo", "Mo", "Mo", "Mo", "N", "N", "Mo", "Mo", "Mo", "Mo", "N", "N", "N", "N", "N", "N", "N", "N", "Mo", "Mo", "Mo", "Mo", "N", "N", "N", "N", "Mo", "Mo", "N", "N", "Mo", "Mo", "Mo", "Mo", "Mo", "Mo", "N", "N", "Ti", "Ti", "Ti", "Ti", "Ti", "Ti", "Ti", "Ti", "Ti", "Ti", "Ti", "Ti", "Ti", "Ti", "N", "N", "N", "N", "N", "N", "N", "N", "N", "N", "N", "N", "N", "N", "Ti", "Ti", "Ti", "Ti", "Ti", "Ti", "Ti", "Ti", "Ti", "Ti", "Ti", "Ti", "Ti", "Ti", "N", "N", "N", "N", "N", "N", "N", "N", "N", "N", "N", "N", "N", "N", "Ti", "Ti", "Ti", "Ti", "Ti", "Ti", "Ti", "Ti", "Ti", "Ti", "Ti", "Ti", "Ti", "Ti", "N", "N", "N", "N", "N", "N", "N", "N", "N", "N", "N", "N", "N", "N", "Ti", "Ti", "Ti", "Ti", "Ti", "Ti", "Ti", "Ti", "Ti", "Ti", "Ti", "Ti", "Ti", "Ti", "N", "N", "N", "N", "N", "N", "N", "N", "N", "N", "N", "N", "N", "N"], "positions_angstrom": [[-7.475, 2.851, 6.731], [-17.388, 2.851, 6.731], [-2.439, 0.038, 6.731], [-12.353, 0.038, 6.731], [-3.948, 1.352, 6.703], [-13.862, 1.352, 6.703], [-5.965, 4.166, 6.704], [-15.878, 4.166, 6.704], [-2.324, 4.293, 5.5], [-12.237, 4.293, 5.5], [-7.59, 1.477, 5.5], [-17.503, 1.477, 5.5], [-7.416, 0.028, 6.699], [-17.33, 0.028, 6.699], [-2.496, 2.845, 6.699], [-12.409, 2.845, 6.699], [-4.79, 2.734, 7.994], [-14.703, 2.734, 7.994], [-6.64, 1.51, 8.051], [-16.553, 1.51, 8.051], [-3.273, 4.325, 8.051], [-13.186, 4.325, 8.051], [-8.922, 4.244, 6.776], [-18.835, 4.244, 6.776], [-19.787, 0.001, 8.04], [-9.874, 0.001, 8.04], [-0.04, 2.817, 8.04], [-9.953, 2.817, 8.04], [-0.991, 1.43, 6.777], [-10.904, 1.43, 6.777], [-5.124, 5.549, 7.994], [-15.037, 5.549, 7.994], [-2.546, 2.806, 9.38], [-12.46, 2.806, 9.38], [-7.367, 5.621, 9.38], [-17.28, 5.621, 9.38], [-9.088, 1.361, 9.497], [-19.001, 1.361, 9.497], [-0.826, 4.176, 9.497], [-10.739, 4.176, 9.497], [-5.782, 4.176, 9.498], [-15.696, 4.176, 9.498], [-4.131, 1.361, 9.498], [-14.044, 1.361, 9.498], [-2.41, 5.621, 9.615], [-12.324, 5.621, 9.615], [-7.503, 2.806, 9.615], [-17.416, 2.806, 9.615], [-1.634, 1.524, 10.846], [-11.567, 1.517, 10.918], [-8.229, 4.33, 10.942], [-18.168, 4.339, 10.918], [-3.325, 4.144, 10.849], [-13.21, 4.151, 10.921], [-9.777, 2.827, 10.899], [-19.708, 2.819, 10.862], [-4.962, -0.029, 10.883], [-14.838, -0.024, 10.889], [-5.015, 2.788, 10.846], [-14.92, 2.784, 10.915], [-0.087, 5.644, 10.85], [-10.021, 5.635, 10.892], [-6.621, 1.338, 10.916], [-16.558, 1.335, 10.943], [-7.441, 2.814, 12.346], [-17.436, 2.81, 12.322], [-2.449, -0.002, 12.185], [-12.339, 0.008, 12.311], [-4.128, 1.424, 12.261], [-14.06, 1.378, 12.358], [-5.739, 4.185, 12.394], [-15.729, 4.214, 12.324], [-0.812, 4.175, 12.256], [-10.711, 4.188, 12.365], [-9.073, 1.357, 12.324], [-19.067, 1.376, 12.399], [-7.305, 5.681, 12.552], [-17.406, 5.55, 12.594], [-2.494, 2.814, 12.401], [-12.454, 2.813, 12.499], [-6.503, 1.474, 13.89], [-16.62, 1.491, 13.734], [-8.156, 4.187, 13.757], [-18.297, 4.153, 13.898], [-4.706, 2.856, 13.739], [-14.878, 2.805, 13.723], [-3.221, 4.334, 13.581], [-13.312, 4.284, 13.749], [-0.178, -0.038, 13.726], [-9.806, -0.007, 13.772], [-20.077, 2.771, 13.755], [-9.854, 2.819, 13.761], [-4.835, 0.029, 13.68], [-15.007, 0.003, 13.747], [-1.756, 1.31, 13.603], [-11.463, 1.389, 13.753], [-33.597, 7.038, 16.115], [-30.833, 7.031, 15.737], [-27.894, 7.043, 15.505], [-25.241, 7.058, 15.886], [-22.333, 7.046, 15.404], [-19.398, 7.01, 16.145], [-36.436, 7.021, 15.695], [-33.601, 9.854, 15.73], [-30.84, 9.848, 16.115], [-27.995, 9.858, 15.726], [-25.195, 9.874, 16.145], [-22.27, 9.839, 15.373], [-19.366, 9.823, 15.902], [-36.545, 9.842, 15.488], [-32.217, 8.444, 16.153], [-29.376, 8.413, 15.935], [-26.63, 8.479, 16.185], [-23.737, 8.461, 15.828], [-20.867, 8.422, 15.842], [-17.968, 8.399, 16.185], [-35.059, 8.47, 15.916], [-32.218, 5.628, 16.148], [-29.376, 5.66, 15.941], [-26.633, 5.62, 16.176], [-23.744, 5.641, 15.823], [-20.858, 5.61, 15.813], [-17.965, 5.63, 16.179], [-35.056, 5.592, 15.937], [-35.057, 8.45, 18.262], [-32.218, 8.442, 18.256], [-29.377, 8.434, 18.259], [-26.564, 8.446, 18.244], [-23.701, 8.443, 18.257], [-20.904, 8.441, 18.248], [-18.038, 8.438, 18.244], [-35.056, 5.614, 18.255], [-32.217, 5.628, 18.256], [-29.378, 5.639, 18.258], [-26.565, 5.635, 18.246], [-23.699, 5.635, 18.243], [-20.904, 5.618, 18.257], [-18.038, 5.619, 18.248], [-33.646, 7.034, 18.199], [-30.791, 7.036, 18.189], [-27.975, 7.038, 18.254], [-25.125, 7.039, 18.148], [-22.3, 7.034, 18.153], [-19.479, 7.028, 18.211], [-36.448, 7.03, 18.224], [-33.641, 9.848, 18.186], [-30.787, 9.85, 18.201], [-27.981, 9.853, 18.217], [-25.123, 9.854, 18.212], [-22.301, 9.848, 18.16], [-19.477, 9.843, 18.149], [-36.455, 9.845, 18.258], [-33.632, 7.034, 20.403], [-30.8, 7.034, 20.403], [-27.967, 7.034, 20.403], [-25.135, 7.034, 20.403], [-22.302, 7.034, 20.403], [-19.47, 7.034, 20.403], [-36.464, 7.034, 20.403], [-33.632, 9.849, 20.403], [-30.8, 9.849, 20.403], [-27.967, 9.849, 20.403], [-25.135, 9.849, 20.403], [-22.302, 9.849, 20.403], [-19.47, 9.849, 20.403], [-36.464, 9.849, 20.403], [-32.216, 8.441, 20.403], [-29.383, 8.441, 20.403], [-26.551, 8.441, 20.403], [-23.719, 8.441, 20.403], [-20.886, 8.441, 20.403], [-18.054, 8.441, 20.403], [-35.048, 8.441, 20.403], [-32.216, 5.626, 20.403], [-29.383, 5.626, 20.403], [-26.551, 5.626, 20.403], [-23.719, 5.626, 20.403], [-20.886, 5.626, 20.403], [-18.054, 5.626, 20.403], [-35.048, 5.626, 20.403], [-35.048, 8.441, 22.516], [-32.216, 8.441, 22.516], [-29.383, 8.441, 22.516], [-26.551, 8.441, 22.516], [-23.719, 8.441, 22.516], [-20.886, 8.441, 22.516], [-18.054, 8.441, 22.516], [-35.048, 5.626, 22.516], [-32.216, 5.626, 22.516], [-29.383, 5.626, 22.516], [-26.551, 5.626, 22.516], [-23.719, 5.626, 22.516], [-20.886, 5.626, 22.516], [-18.054, 5.626, 22.516], [-33.632, 7.034, 22.516], [-30.8, 7.034, 22.516], [-27.967, 7.034, 22.516], [-25.135, 7.034, 22.516], [-22.302, 7.034, 22.516], [-19.47, 7.034, 22.516], [-36.464, 7.034, 22.516], [-33.632, 9.849, 22.516], [-30.8, 9.849, 22.516], [-27.967, 9.849, 22.516], [-25.135, 9.849, 22.516], [-22.302, 9.849, 22.516], [-19.47, 9.849, 22.516], [-36.464, 9.849, 22.516]]}, "structure_relaxed_by_DFT": {"cell_angstrom": [[0.0, 5.63, 0.0], [-19.827, 0.0, 0.0], [0.0, 0.0, 28.016]], "elements": ["Mo", "Mo", "Mo", "Mo", "N", "N", "N", "N", "N", "N", "N", "N", "Mo", "Mo", "Mo", "Mo", "Mo", "Mo", "N", "N", "N", "N", "N", "N", "Mo", "Mo", "Mo", "Mo", "N", "N", "Mo", "Mo", "Mo", "Mo", "Mo", "Mo", "N", "N", "N", "N", "N", "N", "N", "N", "Mo", "Mo", "Mo", "Mo", "N", "N", "N", "N", "N", "N", "Mo", "Mo", "Mo", "Mo", "Mo", "Mo", "Mo", "Mo", "N", "N", "Mo", "Mo", "Mo", "Mo", "N", "N", "N", "N", "N", "N", "N", "N", "Mo", "Mo", "Mo", "Mo", "N", "N", "N", "N", "Mo", "Mo", "N", "N", "Mo", "Mo", "Mo", "Mo", "Mo", "Mo", "N", "N", "Ti", "Ti", "Ti", "Ti", "Ti", "Ti", "Ti", "Ti", "Ti", "Ti", "Ti", "Ti", "Ti", "Ti", "N", "N", "N", "N", "N", "N", "N", "N", "N", "N", "N", "N", "N", "N", "Ti", "Ti", "Ti", "Ti", "Ti", "Ti", "Ti", "Ti", "Ti", "Ti", "Ti", "Ti", "Ti", "Ti", "N", "N", "N", "N", "N", "N", "N", "N", "N", "N", "N", "N", "N", "N", "Ti", "Ti", "Ti", "Ti", "Ti", "Ti", "Ti", "Ti", "Ti", "Ti", "Ti", "Ti", "Ti", "Ti", "N", "N", "N", "N", "N", "N", "N", "N", "N", "N", "N", "N", "N", "N", "Ti", "Ti", "Ti", "Ti", "Ti", "Ti", "Ti", "Ti", "Ti", "Ti", "Ti", "Ti", "Ti", "Ti", "N", "N", "N", "N", "N", "N", "N", "N", "N", "N", "N", "N", "N", "N"], "positions_angstrom": [[-7.475, 2.851, 6.731], [-17.388, 2.851, 6.731], [-2.439, 0.038, 6.731], [-12.353, 0.038, 6.731], [-3.948, 1.352, 6.703], [-13.862, 1.352, 6.703], [-5.965, 4.166, 6.704], [-15.878, 4.166, 6.704], [-2.324, 4.293, 5.5], [-12.237, 4.293, 5.5], [-7.59, 1.477, 5.5], [-17.503, 1.477, 5.5], [-7.416, 0.028, 6.699], [-17.33, 0.028, 6.699], [-2.496, 2.845, 6.699], [-12.409, 2.845, 6.699], [-4.79, 2.734, 7.994], [-14.703, 2.734, 7.994], [-6.64, 1.51, 8.051], [-16.553, 1.51, 8.051], [-3.273, 4.325, 8.051], [-13.186, 4.325, 8.051], [-8.922, 4.244, 6.776], [-18.835, 4.244, 6.776], [-19.787, 0.001, 8.04], [-9.874, 0.001, 8.04], [-0.04, 2.817, 8.04], [-9.953, 2.817, 8.04], [-0.991, 1.43, 6.777], [-10.904, 1.43, 6.777], [-5.124, 5.549, 7.994], [-15.037, 5.549, 7.994], [-2.546, 2.806, 9.38], [-12.46, 2.806, 9.38], [-7.367, 5.621, 9.38], [-17.28, 5.621, 9.38], [-9.088, 1.361, 9.497], [-19.001, 1.361, 9.497], [-0.826, 4.176, 9.497], [-10.739, 4.176, 9.497], [-5.782, 4.176, 9.498], [-15.696, 4.176, 9.498], [-4.131, 1.361, 9.498], [-14.044, 1.361, 9.498], [-2.41, 5.621, 9.615], [-12.324, 5.621, 9.615], [-7.503, 2.806, 9.615], [-17.416, 2.806, 9.615], [-1.635, 1.519, 10.858], [-11.562, 1.504, 10.911], [-8.243, 4.316, 10.921], [-18.172, 4.333, 10.912], [-3.326, 4.151, 10.886], [-13.222, 4.15, 10.95], [-9.803, 2.812, 10.896], [-19.731, 2.816, 10.829], [-4.956, 0.003, 10.902], [-14.813, -0.005, 10.886], [-4.994, 2.809, 10.842], [-14.96, 2.81, 10.932], [-0.075, 5.629, 10.862], [-10.002, 5.624, 10.863], [-6.61, 1.344, 10.942], [-16.547, 1.329, 10.958], [-7.466, 2.819, 12.293], [-17.406, 2.8, 12.264], [-2.441, -0.005, 12.184], [-12.358, -0.004, 12.261], [-4.113, 1.42, 12.255], [-14.046, 1.389, 12.327], [-5.766, 4.148, 12.353], [-15.739, 4.242, 12.305], [-0.805, 4.166, 12.253], [-10.705, 4.208, 12.334], [-9.08, 1.343, 12.299], [-19.063, 1.43, 12.364], [-7.32, 5.662, 12.504], [-17.434, 5.564, 12.571], [-2.487, 2.81, 12.409], [-12.405, 2.798, 12.488], [-6.533, 1.468, 13.884], [-16.591, 1.498, 13.713], [-8.191, 4.162, 13.73], [-18.276, 4.15, 13.902], [-4.679, 2.874, 13.736], [-14.836, 2.773, 13.706], [-3.204, 4.357, 13.634], [-13.283, 4.278, 13.742], [-0.089, -0.002, 13.653], [-9.781, -0.008, 13.78], [-20.114, 2.749, 13.766], [-9.898, 2.823, 13.734], [-4.908, -0.002, 13.596], [-15.033, -0.014, 13.742], [-1.778, 1.283, 13.654], [-11.494, 1.364, 13.756], [-33.607, 7.033, 16.08], [-30.845, 7.022, 15.683], [-27.901, 7.034, 15.58], [-25.235, 7.045, 15.758], [-22.305, 7.038, 15.479], [-19.416, 7.003, 16.147], [-36.46, 7.015, 15.622], [-33.59, 9.842, 15.665], [-30.837, 9.838, 16.099], [-27.972, 9.853, 15.642], [-25.176, 9.867, 16.134], [-22.298, 9.831, 15.458], [-19.365, 9.821, 15.789], [-36.53, 9.842, 15.563], [-32.218, 8.437, 16.136], [-29.369, 8.416, 15.951], [-26.618, 8.48, 16.178], [-23.736, 8.448, 15.893], [-20.867, 8.423, 15.906], [-17.978, 8.388, 16.183], [-35.073, 8.457, 15.954], [-32.222, 5.62, 16.139], [-29.376, 5.644, 15.958], [-26.619, 5.608, 16.165], [-23.719, 5.645, 15.979], [-20.872, 5.593, 15.94], [-17.979, 5.631, 16.176], [-35.055, 5.595, 15.95], [-35.061, 8.443, 18.117], [-32.217, 8.436, 18.203], [-29.37, 8.428, 18.129], [-26.564, 8.437, 18.2], [-23.702, 8.435, 18.142], [-20.9, 8.436, 18.138], [-18.036, 8.434, 18.204], [-35.058, 5.608, 18.136], [-32.217, 5.622, 18.196], [-29.372, 5.633, 18.122], [-26.562, 5.631, 18.206], [-23.697, 5.634, 18.113], [-20.904, 5.607, 18.119], [-18.038, 5.61, 18.213], [-33.651, 7.029, 18.178], [-30.793, 7.029, 18.213], [-27.976, 7.032, 18.208], [-25.127, 7.034, 18.172], [-22.297, 7.031, 18.186], [-19.477, 7.022, 18.204], [-36.451, 7.024, 18.256], [-33.639, 9.842, 18.216], [-30.781, 9.844, 18.184], [-27.977, 9.847, 18.252], [-25.125, 9.849, 18.2], [-22.304, 9.84, 18.185], [-19.474, 9.837, 18.17], [-36.452, 9.84, 18.216], [-33.63, 7.028, 20.379], [-30.798, 7.028, 20.379], [-27.966, 7.028, 20.379], [-25.133, 7.028, 20.379], [-22.301, 7.028, 20.379], [-19.469, 7.028, 20.379], [-36.463, 7.028, 20.379], [-33.63, 9.843, 20.379], [-30.798, 9.843, 20.379], [-27.966, 9.843, 20.379], [-25.133, 9.843, 20.379], [-22.301, 9.843, 20.379], [-19.469, 9.843, 20.379], [-36.463, 9.843, 20.379], [-32.214, 8.436, 20.379], [-29.382, 8.436, 20.379], [-26.55, 8.436, 20.379], [-23.717, 8.436, 20.379], [-20.885, 8.436, 20.379], [-18.052, 8.436, 20.379], [-35.047, 8.436, 20.379], [-32.214, 5.621, 20.379], [-29.382, 5.621, 20.379], [-26.55, 5.621, 20.379], [-23.717, 5.621, 20.379], [-20.885, 5.621, 20.379], [-18.052, 5.621, 20.379], [-35.047, 5.621, 20.379], [-35.047, 8.436, 22.491], [-32.214, 8.436, 22.491], [-29.382, 8.436, 22.491], [-26.55, 8.436, 22.491], [-23.717, 8.436, 22.491], [-20.885, 8.436, 22.491], [-18.052, 8.436, 22.491], [-35.047, 5.621, 22.491], [-32.214, 5.621, 22.491], [-29.382, 5.621, 22.491], [-26.55, 5.621, 22.491], [-23.717, 5.621, 22.491], [-20.885, 5.621, 22.491], [-18.052, 5.621, 22.491], [-33.63, 7.028, 22.491], [-30.798, 7.028, 22.491], [-27.966, 7.028, 22.491], [-25.133, 7.028, 22.491], [-22.301, 7.028, 22.491], [-19.469, 7.028, 22.491], [-36.463, 7.028, 22.491], [-33.63, 9.843, 22.491], [-30.798, 9.843, 22.491], [-27.966, 9.843, 22.491], [-25.133, 9.843, 22.491], [-22.301, 9.843, 22.491], [-19.469, 9.843, 22.491], [-36.463, 9.843, 22.491]]}, "work_of_adhesion_is_capped": "The calculated work to part is larger than the metal's own work of cohesion, so the work of adhesion is the latter. The work to part is the interface's, and a margin of under about 0.1 J/m² doesn't settle which would break first.", "notes_on_the_results": {"warnings": ["To fit the cell, the film's area is reduced by over 5%. The metal's surface energy is that strained film's. The comparison with measurements used unstrained ones, so it doesn't test this one.", "The work to part, the contact angle and any cap on the work of adhesion are the strained film's too. A thick film or a drop would shed the strain, and its values would need a less strained cell."]}, "run_times": ["search of a film's placings with PET-MAD (208 atoms): 209 s on 16 vCPUs (AMD EPYC).", "r²SCAN+rVV10 relaxation of a slab, 5 runs (96 to 208 atoms): 148 to 3,216 s each on 16 vCPUs (AMD EPYC, Intel Xeon).", "r²SCAN+rVV10 relaxation of a metal's crystal and slab, 2 runs (16 atoms): 45 to 81 s each on 16 vCPUs (AMD EPYC, Intel Xeon)."]}